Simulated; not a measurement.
{"formula": "Cs3AuSi4", "space_group": "Pmmn", "property": "lattice thermal conductivity", "of": {"temperature_K": 600}, "method": {"name": "the phonons' Boltzmann equation with three-phonon, four-phonon and isotope scattering, and wave-like tunnelling between branches, on forces from r²SCAN", "program": "The DFT code, phono3py 4.13 and FourPhonon 1.3, with our own scripts for the force constants", "known_error": "In our tests near 300 K, some in PBEsol, crystals that were too anharmonic for this method or had imaginary modes came out at 0.3 to 4 times the measured value."}, "notes": ["The crystal is taken as perfectly ordered, and any mixing of its elements on one kind of site, as in a solid solution, would usually lower the conductivity, and greatly if their masses differ widely.", "An element's sites are numbered in the order in which the structure lists them.", "Wavevectors q are in the reciprocal axes of the conventional cell.", "The values leave out spin–orbit coupling.", "The remaining notes are on the crystal's structure and ground state.", "In an intermetallic compound, boride, carbide or silicide of a transition metal, the gap in r²SCAN can be too wide as well as too narrow."], "caution": "Some of these results are doubtful; see the notes after them.", "structure": {"origin_choice": 2, "cell": {"a": 7.272, "b": 13.105, "c": 5.953}, "sites": [["Cs", "2a", 0.25, 0.25, 0.0661], ["Cs", "4e", 0.25, 0.0195, 0.6491], ["Au", "2b", 0.25, 0.75, 0.7984], ["Si", "4e", 0.25, 0.6525, 0.1642], ["Si", "4f", 0.5757, 0.25, 0.57]], "relaxed_in": "r²SCAN", "starting_structure": "a calculated one, made by putting other elements into a structure from the Materials Project or the Crystallography Open Database and relaxing it with the learned potential PET-OMat"}, "values": {"conductivity_W_per_m_K": null}, "ground_state": {"method": "r²SCAN", "program": "dft", "energy_above_hull_meV_per_atom": 0, "magnetic_order": "none"}, "notes_on_the_results": {"notes": ["The conductivity isn't settled, since in displacements as large as thermal motion's at 600 K the cubic forces are 31.7% of the harmonic ones, and we trust force constants of the lattice at rest only up to 30%. The fitted force constants give no imaginary phonon.", "Its phonons' widths are on average 12.7% of their frequencies, where we trust this perturbation theory only up to 8%. Without four-phonon scattering, whose calculated rates are unsure once they are so high, the mean width would be 5.2%. The solution itself came to 0.30 W/(m K), as a mean over directions. That and the figures below may be far off, and count as no values. In our tests, crystals that were too anharmonic mostly came out at 0.4 to 0.9 times their measured conductivities, but CuI at 4 times. The force constants were fitted to the forces in 86 randomly displaced supercells, with Born charges found by perturbation theory with r²SCAN.", "By direction, the solution came to 0.28 W/(m K) along a, 0.22 along b and 0.39 along c.", "The heat capacity is 1.15 MJ/(m³ K). In displacements as large as classical thermal motion's, the cubic forces are 32% of the harmonic ones. The strongest bonds set that figure, which says little of a loosely held atom. Over all the modes, most of which carry little heat, the phonons' widths are on average 12.7% of their frequencies, and would be 5.2% without four-phonon scattering. Four-phonon collisions make 26% of the scattering of those that carry the heat.", "Half of the heat is carried by phonons below 24 cm⁻¹, and nine tenths below 86, in a spectrum that reaches 467 and whose widest gap runs from 372 to 462. Half is carried by free paths of over 4.7 nm, in modes that hold 0.89% of the heat capacity. Half is carried by phonons that are faster than 1.3 km/s, and half by those that live longer than 3.5 ps. These medians follow whichever modes still carry the heat, so more scattering can raise them.", "By frequency, 38% of the heat is carried below 20 cm⁻¹, and from there, in steps of 10 cm⁻¹, the shares are 22, 13, 9, 2, 2, 1, 5 and 2%, with 5% above 100. By branch, counted from the lowest at each wavevector, the first 6 carry 15, 19, 21, 6, 5 and 3%, and the other 42 together 31%.", "These are the 8 modes with the largest shares of the heat on this mesh of 495 wavevectors, each with its number of equivalent wavevectors, its frequency, speed and lifetime, and their joint share: branch 3 at q = (0, 0, 1/11), ×2, 22 cm⁻¹, 4.0 km/s, 11 ps, 4.5%; branch 3 at q = (1/9, 0, 1/11), ×4, 24 cm⁻¹, 3.5 km/s, 7.3 ps, 4.2%; branch 3 at q = (1/9, 0, 0), ×2, 14 cm⁻¹, 2.7 km/s, 16 ps, 3.1%; branch 3 at q = (1/9, 1/5, 0), ×4, 18 cm⁻¹, 2.4 km/s, 9.9 ps, 2.6%; branch 2 at q = (1/9, 1/5, 1/11), ×8, 17 cm⁻¹, 1.8 km/s, 9.7 ps, 2.6%; branch 2 at q = (1/9, 0, 1/11), ×4, 14 cm⁻¹, 2.0 km/s, 12 ps, 2.3%; branch 3 at q = (0, 1/5, 0), ×2, 12 cm⁻¹, 2.2 km/s, 16 ps, 2.1%; branch 2 at q = (0, 1/5, 1/11), ×4, 13 cm⁻¹, 1.8 km/s, 13 ps, 1.9%. The modes nearest Γ also stand for the longer waves that the mesh misses, so their shares, and those of the lowest frequencies, depend on the mesh. The four-phonon rates are sampled at random, so the lifetime and share of a mode that is scattered mostly that way can be far off.", "It would be 36% higher without four-phonon scattering, the same with one isotope of each element, and the same by relaxation times, which treat every collision as resisting the flow. Tunnelling between modes gives 33% of it, or 0.10 W/(m K), which is left out of the shares of the heat above. Our own correction for the longest sound waves, which phono3py's mesh samples poorly, gives 10% of the conductivity. In grains of 100 nm, whose walls scatter every phonon, it is 0.28 W/(m K), or 93% as much. That includes 0.10 W/(m K) of tunnelling, which was calculated again with the walls' scattering added to the modes' widths. Of the heat in those grains, tunnelling aside, half is carried below 26 cm⁻¹ and nine tenths below 87, and the lowest three branches carry 50%. With tunnelling, the conductivity within such a grain is 0.26 W/(m K) along a, 0.20 along b and 0.36 along c. Tunnelling isn't calculated again for the mean values without four-phonon scattering and with one isotope of each element, but is held at 0.10 W/(m K).", "By the fitted force constants, the lowest optical mode at Γ is 22 cm⁻¹, moving the atoms mostly along a, with 50% of its kinetic energy on Au, 35% on Cs (34% on Cs1) and 16% on Si; and the lowest mode of the waves that double the cell, at q = (0, 1/2, 0), is 15 cm⁻¹, moving the atoms mostly along a, with 51% of its kinetic energy on Cs (28% on Cs2 and 23% on Cs1), 34% on Au and 15% on Si. Under 40 cm⁻¹ the fit can be off by tens of cm⁻¹, and can hide a weak instability. A mode can be low because its atoms are heavy, so these shares needn't show which atom is held most loosely.", "At 600 K its phonons are strongly damped. Heat then also shifts their frequencies, which is left out, and can change the value by a third or more.", "A separate calculation of its harmonic spectrum, by frozen waves, found no imaginary mode at its own wavevectors."]}, "run_times": {"this_property": ["Drawing of randomly displaced supercells: 2 s on 4 vCPUs (AMD EPYC).", "r²SCAN single point, 90 runs: from 10 s (48 atoms, 6 k-points) to 58 s (80 atoms, 6 k-points) on 16 vCPUs, summing to 38 min.", "r²SCAN DFPT permittivity and Born charges with their ground state (16 atoms, 48 k-points, 192-point k-mesh for the density and further k-points of its own for the field's response): 2.9 min on 16 vCPUs (Intel Xeon).", "phono3py and FourPhonon, phonon Boltzmann transport with three-phonon scattering and randomly sampled four-phonon processes, after a fit of force constants to given forces (16 atoms, 495 three-phonon q-points): 2.3 min on 16 vCPUs (AMD EPYC).", "Together these used 12 vCPU-hours."]}}